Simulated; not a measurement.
{"material": "amorphous SiO₂/largely crystalline HfO₂ with an oxide layer of 75% Nb and 25% Zr", "family": "dipole layers between amorphous silica and largely crystalline hafnia", "design": {"dopant": "Nb", "codopant": "Zr", "share": 25}, "added_cations_1e14_per_cm2": {"Nb": 5.44, "Zr": 1.81}, "method": "Learned potentials made this structure. NEP89 quenched the two films, and PET-MAD relaxed them, and then, with every mass set to 25 u, melted the middle of the stack at 5000 K, held it at 3200 K for 4.5 ps, cooled it to 1400 K in 9 ps and then to 100 K, and relaxed it. r²SCAN at 500 eV (PAW, Γ point, dipole correction) then relaxed it for up to 12 steps, towards 0.12 eV/Å. Atoms tagged 0 stayed where the potentials put them, and those tagged 2 moved as one body. The undoped stacks' and crystalline oxides' values were calculated beforehand in the DFT code, with the same PAW files. A threshold shift is the vacuum step of a blank, which is the same stack with a layer of HfO₂, less this stack's.", "check_against_measurements": "This method missed its check: for six elements, differences between mean shifts were 0.32 V off, where 0.25 was allowed and predicting no change gives 0.44. That supports a large change's direction, and not its size. The other quantities are unchecked. No measured shift was compared for Nb. No measured shift was compared for Zr.", "limits": "There is no silicon channel, gate metal or fixed charge, and the layer was put at the interface by hand. The potentials have no explicit long-range electrostatics. PET-MAD's energies favour large dipoles more than r²SCAN's do, so it probably exaggerates differences between layers. The slab's free faces can set its gap. The melt's height is fixed by an assumed volume for each oxide, which the added thickness mostly repeats.", "note": "This is one small glass. Its step scatters from glass to glass by 0.6 to 1.2 V, depending on the layer, so only the mean of many is a prediction. A state's shares are as the DFT code divides it among the atoms, and another division would give other shares.", "zero_of_the_shifts": "The blank only adds HfO₂ to HfO₂, which should shift nothing, yet its vacuum step lies 0.26 ± 0.05 V from that of the stack with no layer, for an unknown cause. So the zero of these shifts is unsure by about that much, and those from the blank were mostly more negative than the measured ones. This layer's mean shift is negative from the blank and positive from the stack with no layer, so the calculation doesn't show which way it moves a threshold.", "threshold_shift_of_all_cells_V": {"mean": -0.156, "standard_error": 0.06, "cells": 126, "mean_from_the_stack_with_no_layer": 0.112}, "r2SCAN": {"vacuum_step_hafnia_less_silica_eV": -1.633, "slab_gap_eV": 3.293, "highest_filled_state_shares": {"O": 0.95, "Si": 0.0, "Hf": 0.02, "Nb": 0.01, "Zr": 0.0}, "lowest_empty_state_shares": {"O": 0.33, "Si": 0.01, "Hf": 0.02, "Nb": 0.65, "Zr": 0.0}, "threshold_shift_V": 0.133, "largest_force_left_eV_per_angstrom": 0.087, "dopants": {"Nb": {"effective_coordination_number": 4.66, "oxygen_bond_angstrom": 1.924, "share_of_its_oxygens_on_Si": 0.23, "share_of_its_oxygens_on_Hf": 0.58}, "Zr": {"effective_coordination_number": 5.51, "oxygen_bond_angstrom": 2.096, "share_of_its_oxygens_on_Si": 0.25, "share_of_its_oxygens_on_Hf": 0.75}}, "Si_O_Si_bridges": 41, "oxygens_on_one_Si": 14, "O_O_bonds": 0}, "structure_from_the_learned_potentials": {"cell_angstrom": [10.5, 10.5, 30.0], "elements": "O Si O O O O Si O O O Si O O O Si O O Si O Si O Si O O O Si O Si Si O Si Si O O O O Si O O O O O Si O O O O O Si Si Si Si O O O O O O O O Si O O Si Si Si O O Si O Si O O Hf O Hf Hf Hf Hf O Hf O Hf Hf O O Hf O Hf O Hf O Hf O O Hf O O O Hf O Hf O O O O O O O O O O Hf O O O O O O O O O O O Hf Hf Hf O Hf O O Hf O O O O Hf O Hf O Hf O O O O O O O Nb Zr O O Nb Nb O O O O O O O O O Nb O Zr O Nb Nb O O", "tags": "010100001001101001000101011101000010001111011110110101011011111010010011112211221221121212112222111112212221122121222111122212211112121112222121111111111111111111111111111", "positions_angstrom": [[2.121, 7.28, 5.381], [6.43, 8.364, 10.067], [10.264, 1.556, 8.116], [9.113, 9.376, 18.787], [2.691, 8.242, 7.87], [8.355, 8.876, 6.936], [4.831, 10.38, 6.265], [0.05, 10.174, 6.155], [4.967, 8.785, 10.671], [6.27, 8.581, 8.503], [0.687, 0.964, 6.892], [3.528, 10.009, 12.415], [1.501, 2.388, 9.989], [10.127, 7.461, 5.752], [1.119, 6.915, 11.46], [0.096, 8.623, 8.168], [5.405, 4.219, 6.531], [5.86, 5.444, 10.291], [1.073, 3.748, 7.721], [0.381, 2.865, 8.875], [3.674, 9.359, 5.686], [9.954, 4.52, 11.169], [3.021, 3.514, 5.858], [6.58, 8.57, 15.395], [0.8, 4.905, 5.397], [6.113, 2.286, 14.317], [0.9, 5.293, 16.864], [7.434, 3.148, 11.577], [0.868, 6.426, 5.965], [4.798, 5.536, 11.519], [1.425, 3.586, 6.145], [3.498, 0.993, 8.487], [4.831, 1.484, 5.791], [4.603, 10.494, 7.857], [7.537, 9.474, 10.48], [6.742, 6.724, 6.774], [9.913, 8.779, 6.706], [4.023, 2.496, 8.089], [3.571, 0.619, 10.069], [6.593, 3.992, 10.46], [1.114, 6.168, 14.56], [1.538, 10.153, 14.603], [6.857, 8.356, 7.017], [0.977, 8.231, 12.419], [2.343, 6.074, 12.036], [9.865, 3.863, 9.668], [8.623, 4.169, 11.959], [1.055, 6.288, 7.583], [3.525, 5.026, 12.39], [7.648, 3.305, 16.988], [1.317, 7.613, 8.473], [0.138, 5.083, 15.376], [0.813, 2.128, 5.742], [10.233, 6.118, 11.236], [2.126, 0.716, 7.635], [5.776, 0.558, 11.615], [1.609, 1.572, 12.628], [6.137, 9.443, 6.021], [8.019, 10.043, 12.868], [1.572, 7.448, 10.021], [4.472, 10.26, 11.121], [0.671, 3.85, 11.954], [3.628, 5.107, 14.029], [5.452, 5.758, 7.144], [7.383, 0.189, 11.551], [3.242, 7.932, 6.353], [4.287, 6.706, 6.537], [7.976, 1.666, 11.111], [4.372, 2.923, 6.546], [5.309, 5.519, 8.751], [1.796, 2.759, 11.563], [9.166, 5.643, 15.129], [0.72, 4.48, 20.859], [7.789, 5.991, 18.991], [2.488, 3.45, 22.598], [4.238, 4.864, 23.084], [7.635, 6.684, 15.892], [9.222, 3.248, 20.527], [4.238, 10.111, 23.097], [5.992, 5.976, 22.804], [5.788, 8.815, 20.573], [9.487, 3.446, 22.602], [0.738, 4.862, 23.084], [3.401, 1.546, 17.802], [0.076, 0.054, 17.17], [2.488, 0.724, 22.801], [9.699, 8.622, 20.534], [4.237, 8.738, 24.569], [2.463, 9.216, 20.272], [7.734, 3.489, 24.557], [2.626, 3.742, 20.361], [4.185, 2.402, 19.668], [9.489, 2.196, 24.186], [2.487, 8.698, 22.614], [4.234, 3.492, 24.555], [0.739, 10.11, 23.097], [3.672, 5.73, 16.685], [9.177, 8.548, 15.647], [7.771, 9.701, 20.905], [0.234, 1.976, 17.686], [7.483, 10.478, 16.994], [7.74, 4.862, 23.087], [0.738, 6.296, 24.615], [6.239, 6.985, 19.985], [4.239, 1.053, 24.614], [5.985, 3.452, 22.6], [5.986, 8.699, 22.614], [4.226, 10.013, 21.049], [0.709, 9.934, 21.029], [0.739, 1.052, 24.616], [0.741, 3.49, 24.555], [6.072, 9.975, 18.971], [2.488, 7.443, 24.193], [4.341, 4.672, 20.972], [7.744, 6.296, 24.617], [9.488, 0.719, 22.806], [5.99, 0.724, 22.803], [2.618, 5.464, 19.16], [7.484, 1.992, 20.63], [6.997, 2.521, 18.282], [6.026, 5.678, 15.307], [9.489, 5.974, 22.799], [9.486, 8.696, 22.612], [4.238, 6.297, 24.613], [7.817, 0.578, 19.057], [7.737, 10.11, 23.099], [5.988, 2.2, 24.184], [9.666, 1.592, 19.391], [0.488, 5.871, 18.93], [7.662, 4.592, 20.794], [9.119, 2.683, 16.782], [2.489, 2.2, 24.183], [2.631, 10.461, 18.807], [2.487, 5.976, 22.799], [5.734, 4.937, 18.818], [1.866, 1.788, 16.402], [8.077, 10.226, 14.826], [7.738, 1.051, 24.619], [9.49, 7.442, 24.193], [0.738, 8.737, 24.569], [5.99, 7.445, 24.195], [0.989, 7.83, 19.575], [7.734, 8.736, 24.57], [3.885, 7.637, 20.281], [3.254, 7.931, 14.596], [9.588, 0.974, 14.623], [6.766, 6.815, 10.448], [1.487, 8.024, 16.832], [10.181, 8.726, 17.194], [0.874, 1.697, 14.508], [4.296, 3.245, 17.0], [6.7, 3.156, 15.634], [5.868, 9.305, 17.028], [2.371, 6.738, 15.811], [9.628, 6.913, 17.756], [7.697, 4.92, 17.195], [4.578, 0.102, 16.797], [1.749, 2.696, 18.851], [9.252, 6.727, 20.219], [7.17, 7.46, 17.66], [3.202, 3.54, 11.797], [6.666, 2.948, 12.968], [0.453, 3.614, 14.829], [2.314, 9.082, 13.449], [6.415, 0.773, 14.561], [5.916, 3.347, 20.23], [9.53, 4.421, 18.947], [4.434, 6.361, 18.962], [4.71, 4.343, 15.55], [4.58, 2.78, 14.399], [4.633, 7.831, 17.789]]}, "structure_after_r2SCAN": {"cell_angstrom": [10.5, 10.5, 30.0], "elements": "O Si O O O O Si O O O Si O O O Si O O Si O Si O Si O O O Si O Si Si O Si Si O O O O Si O O O O O Si O O O O O Si Si Si Si O O O O O O O O Si O O Si Si Si O O Si O Si O O Hf O Hf Hf Hf Hf O Hf O Hf Hf O O Hf O Hf O Hf O Hf O O Hf O O O Hf O Hf O O O O O O O O O O Hf O O O O O O O O O O O Hf Hf Hf O Hf O O Hf O O O O Hf O Hf O Hf O O O O O O O Nb Zr O O Nb Nb O O O O O O O O O Nb O Zr O Nb Nb O O", "tags": "010100001001101001000101011101000010001111011110110101011011111010010011112211221221121212112222111112212221122121222111122212211112121112222121111111111111111111111111111", "positions_angstrom": [[2.121, 7.28, 5.381], [6.298, 8.392, 10.081], [10.264, 1.556, 8.116], [8.577, 9.569, 18.866], [2.691, 8.242, 7.87], [8.355, 8.876, 6.936], [4.831, 10.38, 6.265], [0.05, 10.174, 6.155], [4.808, 8.802, 10.612], [6.27, 8.581, 8.503], [0.687, 0.964, 6.892], [3.247, 9.935, 12.369], [1.432, 2.403, 10.037], [10.127, 7.461, 5.752], [0.907, 6.958, 11.417], [0.096, 8.623, 8.168], [5.405, 4.219, 6.531], [5.695, 5.494, 10.331], [1.073, 3.748, 7.721], [0.381, 2.865, 8.875], [3.674, 9.359, 5.686], [9.808, 4.528, 11.093], [3.021, 3.514, 5.858], [6.165, 8.748, 15.456], [0.8, 4.905, 5.397], [5.828, 2.45, 14.374], [0.414, 5.467, 16.945], [7.234, 3.197, 11.646], [0.868, 6.426, 5.965], [4.547, 5.639, 11.475], [1.425, 3.586, 6.145], [3.498, 0.993, 8.487], [4.831, 1.484, 5.791], [4.603, 10.494, 7.857], [7.358, 9.51, 10.587], [6.742, 6.724, 6.774], [9.913, 8.779, 6.706], [4.023, 2.496, 8.089], [3.484, 0.633, 10.062], [6.348, 4.019, 10.559], [0.724, 6.239, 14.626], [1.103, 10.241, 14.57], [6.857, 8.356, 7.017], [0.665, 8.256, 12.383], [2.075, 6.102, 12.068], [9.792, 3.836, 9.613], [8.468, 4.2, 11.882], [1.055, 6.288, 7.583], [3.301, 5.107, 12.376], [7.215, 3.526, 17.085], [1.317, 7.613, 8.473], [-0.297, 5.198, 15.441], [0.813, 2.128, 5.742], [10.059, 6.131, 11.097], [2.126, 0.716, 7.635], [5.544, 0.525, 11.749], [1.412, 1.634, 12.702], [6.137, 9.443, 6.021], [7.8, 10.141, 12.995], [1.516, 7.477, 10.031], [4.279, 10.23, 11.153], [0.481, 3.871, 11.955], [3.381, 5.226, 14.003], [5.452, 5.758, 7.144], [7.154, 0.221, 11.653], [3.242, 7.932, 6.353], [4.287, 6.706, 6.537], [7.719, 1.699, 11.194], [4.372, 2.923, 6.546], [5.309, 5.519, 8.751], [1.637, 2.794, 11.616], [8.731, 5.765, 15.209], [0.184, 4.696, 20.916], [7.24, 6.217, 19.093], [1.921, 3.684, 22.668], [3.671, 5.098, 23.154], [7.246, 6.871, 16.0], [8.665, 3.456, 20.593], [3.671, 10.345, 23.167], [5.425, 6.21, 22.874], [5.215, 9.044, 20.639], [8.92, 3.68, 22.672], [0.171, 5.095, 23.154], [2.96, 1.727, 17.822], [-0.401, 0.19, 17.282], [1.921, 0.958, 22.871], [9.134, 8.85, 20.619], [3.67, 8.971, 24.639], [1.905, 9.455, 20.321], [7.167, 3.722, 24.627], [2.085, 3.95, 20.403], [3.676, 2.625, 19.701], [8.922, 2.429, 24.256], [1.92, 8.932, 22.684], [3.668, 3.726, 24.625], [0.172, 10.343, 23.167], [3.225, 5.845, 16.708], [8.767, 8.694, 15.778], [7.22, 9.929, 20.98], [-0.232, 2.127, 17.743], [7.015, 10.669, 17.078], [7.173, 5.096, 23.157], [0.171, 6.53, 24.685], [5.668, 7.202, 20.065], [3.672, 1.287, 24.684], [5.418, 3.685, 22.67], [5.419, 8.933, 22.684], [3.662, 10.25, 21.112], [0.155, 10.155, 21.096], [0.172, 1.286, 24.686], [0.174, 3.724, 24.625], [5.556, 10.158, 19.026], [1.921, 7.677, 24.263], [3.783, 4.877, 21.045], [7.177, 6.529, 24.688], [8.921, 0.952, 22.876], [5.423, 0.958, 22.874], [2.08, 5.677, 19.22], [6.937, 2.209, 20.713], [6.539, 2.74, 18.356], [5.638, 5.878, 15.369], [8.922, 6.208, 22.87], [8.919, 8.929, 22.683], [3.671, 6.531, 24.683], [7.295, 0.777, 19.128], [7.17, 10.343, 23.169], [5.422, 2.434, 24.255], [9.143, 1.813, 19.437], [-0.06, 6.068, 19.01], [7.104, 4.815, 20.878], [8.699, 2.948, 16.876], [1.922, 2.434, 24.253], [2.1, 10.698, 18.872], [1.92, 6.21, 22.869], [5.186, 5.145, 18.884], [1.417, 1.876, 16.45], [7.737, 10.378, 14.94], [7.172, 1.284, 24.689], [8.923, 7.676, 24.263], [0.171, 8.971, 24.639], [5.423, 7.679, 24.265], [0.398, 8.09, 19.559], [7.166, 8.97, 24.641], [3.324, 7.885, 20.316], [2.778, 8.025, 14.653], [9.232, 1.158, 14.795], [6.612, 6.851, 10.522], [1.038, 8.163, 16.956], [9.751, 8.877, 17.352], [0.529, 1.824, 14.546], [3.849, 3.365, 16.961], [6.312, 3.348, 15.709], [5.426, 9.468, 17.069], [1.904, 6.872, 15.924], [9.062, 7.062, 17.814], [7.191, 5.136, 17.304], [4.116, 0.259, 16.85], [1.246, 2.92, 18.874], [8.71, 6.959, 20.303], [6.643, 7.68, 17.738], [3.025, 3.599, 11.833], [6.534, 3.079, 13.082], [0.05, 3.728, 14.907], [1.938, 9.17, 13.44], [6.097, 0.932, 14.636], [5.375, 3.57, 20.318], [8.962, 4.661, 19.054], [3.903, 6.579, 19.018], [4.356, 4.506, 15.548], [4.302, 2.94, 14.366], [4.106, 7.996, 17.808]]}, "run_times": ["melt and quench of 2 cells with the learned potential PET-MAD, 64 runs (171 atoms): 4,089 to 6,558 s each on 4 vCPUs (AMD EPYC).", "r²SCAN relaxation, 128 runs (171 atoms): 105 to 1,025 s each on 16 vCPUs (AMD EPYC, Intel Xeon).", "HSE06 single point, 4 runs (171 atoms): 503 to 756 s each on 16 vCPUs (AMD EPYC)."]}